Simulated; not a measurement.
{"step": "HfI4* + SiH3* → HfI3* + SiH3I*", "face": "HfSi(210)", "about": "Part of a network of reactions for the thermal atomic layer deposition of HfSi on itself. The slab was cut from the crystal at rev-vdW-DF2's lattice (a = 6.878, b = 3.778, c = 5.234 Å), and is 6.0 Å thick, with its lowest 42% of atoms held and Si outermost. In rev-vdW-DF2 it had the lowest surface energy of 39 endings of 9 low-index faces that aren't polar, each in its smallest cell, at chemical potentials midway between those of the film's equilibria with its two neighbouring solids. In rev-vdW-DF2's tests of this slab with Cl, CO and an adatom, a finer k-mesh than the energies' moved an energy of adsorption by up to 0.004 eV (0.2%), a wider cell (where the site was the same) by 0.009 eV (0.5%), and more held layers by 0.07 eV (4.1%), where the percentages are of those energies' mean size.", "method": "Plane-wave PAW DFT in our DFT code. rev-vdW-DF2 made the structures and vibrations, from starts that learned potentials proposed, and r²SCAN+rVV10, optB88-vdW and RPBE are single points on those structures. optB88-vdW is close kin to rev-vdW-DF2, so their agreement shows little, and RPBE has no dispersion, so it binds large fragments too weakly. A star marks what is adsorbed. Each fragment is alone in its cell on a clean face, where a film that grows is crowded and rough. Energies are electronic, with no zero-point energy unless they say so. The slab is Hf24Si24, with its lowest 20 atoms held, in a cell of 1.07 nm² by 22.5 Å, with a dipole correction. Its k-mesh is 2×2 shifted for structures and 3×3 for energies, which are extrapolated from a Gaussian smearing of 0.2 eV. Each energy had a search for lower electronic states. rev-vdW-DF2's also tested for a magnet, and the other methods have spin only where it found one. Wavenumbers are with the slab held still, so by the reduced mass the stretch of a bond to one of its atoms is too low, by up to about half where that atom is much the lighter. Reactants and products are each at their lowest found, and apart, from runs that aren't among those timed here. For a metal complex that any cycle doses, a whole silane, H2, O2, O3 and N2O, that is only among the forms in which it lands from the gas. Atoms count as bonded within 1.22 times the sum of their covalent radii plus 0.1 Å, and hollows of different stacking aren't told apart.", "search": "The learned potential PET-MAD began 18 scans and 40 guesses with the bonds half made, and refined the lowest, which it also tried at 24 other places. Another learned potential climbed from 32 copies of the lowest tops. DFT tried 1 of the lowest paths, and a lower one may exist. Moves between sites and conformers are taken to be faster than the step. One calculator jumped between all these structures, which is the likely cause of any warning on its trajectory's energy.", "known_errors": ["Against 15 barriers of small molecules on Ru, Rh, Ir and NiAl, derived from measurements (three are those of functionals that match molecular beams, one of them RPBE), the mean absolute error was 0.41 eV (46% of the mean size) in rev-vdW-DF2, 0.50 (55%) in r²SCAN+rVV10, 0.35 (39%) in optB88-vdW and 0.16 (18%) in RPBE. On average rev-vdW-DF2 put the 7 from the gas 0.56 eV (77%) too low, the 5 splittings on the surface 0.29 eV (31%) too low and the 3 recombinations 0.28 eV (22%) too high. In rev-vdW-DF2, 29 differences between them of over 0.2 eV (0.87 on average) were 58% off, and 86% had the right sign. So rev-vdW-DF2 missed our pass mark (0.2 eV and 25%, with differences under 50% off and 85% right in sign). RPBE met it. Trends between faces are barely tested. No measured case had a halogen, a precursor or a large ligand, or was on Mo or a silicide.", "In all 26 whole reactions that were checked against tabulated enthalpies (of metal halides, carbonyls and RuO₄), all four methods put the way from the gaseous precursor to the film too far uphill, by a mean 1.6 to 1.9 eV a molecule (47% to 57% of the mean size). Their spread doesn't show this error, and how it's shared among the steps is unknown.", "A random 162 steps were searched again on PET-MAD alone, about three times as hard and from another seed. In rev-vdW-DF2 its top was over 0.1 eV lower (about 14% of a typical barrier) in 24, and that much higher in 11. Only 10 of the lower ones were converged saddles that lead to the products, and those were at most 0.5 eV lower.", "As a test of the program alone, VASP made r²SCAN+rVV10 single points on the same structures for 1099 steps of smaller fragments without spin. Its barriers differed from our DFT code's by a mean 0.004 eV (0.6% of their mean size), and by at most 0.03."], "outcome": "The top is a saddle that was converged on DFT's forces, with a negative curvature along its mode. DFT relaxations from its two sides gave the structures before and after it. Those could stop at 0.05 eV/Å, so either may be a shelf and no true minimum.", "top_above_the_reactants_eV": {"rev-vdW-DF2": 0.61, "r²SCAN+rVV10": 0.69, "optB88-vdW": 0.54, "RPBE": 0.68, "range": "0.15 eV, 24% of their mean size (0.15 eV without RPBE)"}, "reaction_energy_eV": {"rev-vdW-DF2": 0.25, "r²SCAN+rVV10": 0.26, "optB88-vdW": 0.3, "RPBE": 0.14, "range": "0.16 eV, 67% of their mean size (0.05 eV without RPBE)", "signs": "agree"}, "rates": {"about": "By transition-state theory, at kT/h over the highest in free energy of the top and the two sides, with no tunnelling, diffusion or count of equivalent paths. Where two fragments meet, a constant is per site, and is to be multiplied by both coverages. The adsorbate's atoms vibrate harmonically on a rigid slab, with imaginary modes and those under 50 cm⁻¹ raised to that, which understates the entropy of what is loosely bound.", "°C": [200, 300, 400], "forward": {"rev-vdW-DF2_zero_point_change_to_the_top_eV": 0.02, "rev-vdW-DF2_prefactor_over_the_top_at_300_°C_per_s": "3.0e+12", "log10_rate_constant_per_s": {"rev-vdW-DF2": [5.7, 6.9, 7.7], "r²SCAN+rVV10": [4.8, 6.2, 7.1], "optB88-vdW": [6.4, 7.5, 8.2], "RPBE": [5.0, 6.3, 7.2], "range": [1.6, 1.3, 1.1], "range_without_RPBE": [1.6, 1.3, 1.1]}}, "backward": {"rev-vdW-DF2_zero_point_change_to_the_top_eV": 0.02, "rev-vdW-DF2_prefactor_over_the_top_at_300_°C_per_s": "1.4e+12", "log10_rate_constant_per_s": {"rev-vdW-DF2": [8.0, 8.7, 9.2], "r²SCAN+rVV10": [7.3, 8.1, 8.7], "optB88-vdW": [9.3, 9.8, 10.1], "RPBE": [6.1, 7.2, 7.9], "range": [3.2, 2.6, 2.2], "range_without_RPBE": [2.0, 1.7, 1.4]}}}, "in_rev-vdW-DF2": {"apart": {"HfI4*": "Hf to 2 Hf and 2 Si; I to 1 Hf (×3); I to 2 Hf", "SiH3*": "Si to 2 Hf and 1 Si; H to 1 Hf (×2)", "HfI3*": "Hf to 3 Hf and 2 Si; I to 1 Hf (×3)", "SiH3I*": "Si to 2 Hf and 1 Si; H to 1 Hf (×2); I to 1 Hf"}, "along_the_path": {"before": {"eV_against_the_top_on_the_structures_mesh": -0.45, "parting_Hf1–I4_Å": 2.91, "forming_I4–Si6_Å": 3.43, "bonded": "Hf to 2 Hf and 2 Si; I to 1 Hf (×3); I to 2 Hf; Si to 2 Hf and 1 Si; H to 1 Hf (×2)"}, "top": {"eV_against_the_top_on_the_structures_mesh": 0.0, "parting_Hf1–I4_Å": 4.01, "forming_I4–Si6_Å": 3.02, "bonded": "Hf to 3 Hf and 2 Si; I to 1 Hf (×4); Si to 2 Hf and 1 Si; H to 1 Hf"}, "after": {"eV_against_the_top_on_the_structures_mesh": -0.17, "parting_Hf1–I4_Å": 5.53, "forming_I4–Si6_Å": 2.9, "bonded": "Hf to 3 Hf and 2 Si; I to 1 Hf (×4); Si to 2 Hf; H to 1 Hf"}}, "at_the_top": {"bonds_to_the_slab_Å": {"Hf1–Si(s)": [2.56, 2.87], "Hf1–Hf(s)": [3.18, 3.8, 3.8], "I2–Hf(s)": [2.98], "I3–Hf(s)": [3.0], "I4–Hf(s)": [2.98], "I5–Hf(s)": [3.05], "Si6–Si(s)": [2.76], "Si6–Hf(s)": [2.79, 2.93], "H8–Hf(s)": [2.0]}, "own_bonds_Å": {"Hf1–I2": 2.85, "Hf1–I3": 2.85, "Hf1–I5": 2.87, "I4–Si6": 3.02, "Si6–H7": 1.5, "Si6–H8": 1.59, "Si6–H9": 1.5}, "bader_charge_e": -0.93, "bader_charges_e": {"Hf1": 1.47, "I2": -0.52, "I3": -0.55, "I4": -0.49, "I5": -0.52, "Si6": 1.62, "H7": -0.63, "H8": -0.66, "H9": -0.64}, "work_function_eV": {"clean": 4.4, "with_it": 4.48}, "d_band_centre_of_the_bonded_atoms_when_clean_eV": 1.4, "largest_move_of_a_slab_atom_Å": 0.28, "wavenumbers_cm-1": "35i 29 35 43 49 55 65 73 83 85 97 105 106 133 140 159 193 252 398 463 655 764 872 1293 1621 2090 2125", "structure_Å": "Hf1 0.00 0.00 1.76; I2 2.46 -1.12 2.66; I3 0.46 2.66 2.67; I4 -3.76 1.20 2.45; I5 -1.75 -2.08 2.68; Si6 -3.97 4.12 1.69; H7 -5.18 4.14 2.57; H8 -3.99 5.61 1.11; H9 -2.76 4.24 2.56; Si(s) 1.09 0.64 -0.81; Hf(s) -1.64 0.64 -0.89; Hf(s) 2.87 -1.41 -0.29; Hf(s) 0.52 3.17 -0.28; Si(s) 0.14 -1.54 -0.28; Hf(s) -4.60 2.05 -0.28; Hf(s) -2.28 -2.60 -0.27; Hf(s) -4.00 5.25 -0.86; Si(s) -2.17 3.17 -0.17"}}, "run_times": ["a search for a fragment's poses with the learned potential PET-MAD (53 atoms): 503 s on 16 vCPUs (AMD EPYC).", "a search for a step's saddles with the learned potential PET-MAD (57 atoms): 704 s on 16 vCPUs (Intel Xeon).", "rev-vdW-DF2 search for a saddle and its ends in our DFT code, with the learned potential PET-MAD choosing the steps (57 atoms): 333 s on 16 vCPUs (AMD EPYC).", "rev-vdW-DF2 relaxation of a slab in our DFT code (48 atoms): 69 s on 16 vCPUs (Intel Xeon).", "rev-vdW-DF2 single point on a slab in our DFT code, with a search for lower electronic states, 3 runs (48 to 57 atoms): 25 to 281 s each on 16 vCPUs (Intel Xeon).", "r²SCAN+rVV10 single point on a slab in our DFT code, with a search for lower electronic states, 2 runs (48 to 57 atoms): 90 to 194 s each on 16 vCPUs (AMD EPYC, Intel Xeon).", "optB88-vdW single point on a slab in our DFT code, with a search for lower electronic states, 2 runs (48 to 57 atoms): 50 to 51 s each on 16 vCPUs (AMD EPYC, Intel Xeon).", "RPBE single point on a slab in our DFT code, with a search for lower electronic states, 2 runs (48 to 57 atoms): 24 to 44 s each on 16 vCPUs (AMD EPYC, Intel Xeon).", "searches for saddles and their ends with a learned potential, and not DFT (57 atoms): 20 s on one shared H100.", "rev-vdW-DF2 force constants of an adsorbate by finite differences in our DFT code, 2 runs (57 atoms): 316 to 448 s each on 16 vCPUs (Intel Xeon)."]}